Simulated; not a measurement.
{"material": "amorphous SiO₂/largely crystalline HfO₂ with an oxide layer of 75% Ta and 25% B", "family": "dipole layers between amorphous silica and largely crystalline hafnia", "design": {"dopant": "Ta", "codopant": "B", "share": 25}, "added_cations_1e14_per_cm2": {"B": 1.81, "Ta": 5.44}, "method": "Learned potentials made this structure. NEP89 quenched the two films, and PET-MAD relaxed them, and then, with every mass set to 25 u, melted the middle of the stack at 5000 K, held it at 3200 K for 4.5 ps, cooled it to 1400 K in 9 ps and then to 100 K, and relaxed it. r²SCAN at 500 eV (PAW, Γ point, dipole correction) then relaxed it for up to 12 steps, towards 0.12 eV/Å. Atoms tagged 0 stayed where the potentials put them, and those tagged 2 moved as one body. The undoped stacks' and crystalline oxides' values were calculated beforehand in the DFT code, with the same PAW files. A threshold shift is the vacuum step of a blank, which is the same stack with a layer of HfO₂, less this stack's.", "check_against_measurements": "This method missed its check: for six elements, differences between mean shifts were 0.32 V off, where 0.25 was allowed and predicting no change gives 0.44. That supports a large change's direction, and not its size. The other quantities are unchecked.", "limits": "There is no silicon channel, gate metal or fixed charge, and the layer was put at the interface by hand. The potentials have no explicit long-range electrostatics. PET-MAD's energies favour large dipoles more than r²SCAN's do, so it probably exaggerates differences between layers. The slab's free faces can set its gap. The melt's height is fixed by an assumed volume for each oxide, which the added thickness mostly repeats.", "note": "This is one small glass. Its step scatters from glass to glass by 0.6 to 1.2 V, depending on the layer, so only the mean of many is a prediction. A state's shares are as the DFT code divides it among the atoms, and another division would give other shares.", "zero_of_the_shifts": "The blank only adds HfO₂ to HfO₂, which should shift nothing, yet its vacuum step lies 0.26 ± 0.05 V from that of the stack with no layer, for an unknown cause. So the zero of these shifts is unsure by about that much, and those from the blank were mostly more negative than the measured ones. This layer's mean shift is negative from the blank and positive from the stack with no layer, so the calculation doesn't show which way it moves a threshold.", "threshold_shift_of_all_cells_V": {"mean": -0.189, "standard_error": 0.071, "cells": 127, "mean_from_the_stack_with_no_layer": 0.075}, "r2SCAN": {"vacuum_step_hafnia_less_silica_eV": -0.342, "slab_gap_eV": 3.496, "highest_filled_state_shares": {"O": 0.95, "Si": 0.0, "Hf": 0.05, "Ta": 0.0, "B": 0.0}, "lowest_empty_state_shares": {"O": 0.34, "Si": 0.0, "Hf": 0.03, "Ta": 0.61, "B": 0.01}, "threshold_shift_V": -0.656, "largest_force_left_eV_per_angstrom": 0.513, "dopants": {"B": {"effective_coordination_number": 2.93, "oxygen_bond_angstrom": 1.372, "share_of_its_oxygens_on_Si": 0.33, "share_of_its_oxygens_on_Hf": 0.17}, "Ta": {"effective_coordination_number": 4.6, "oxygen_bond_angstrom": 1.911, "share_of_its_oxygens_on_Si": 0.09, "share_of_its_oxygens_on_Hf": 0.48}}, "Si_O_Si_bridges": 46, "oxygens_on_one_Si": 4, "O_O_bonds": 0}, "structure_from_the_learned_potentials": {"cell_angstrom": [10.5, 10.5, 30.0], "elements": "O O Si Si Si Si O Si O O O Si O O O O O O O O Si Si Si Si O O O O O O O Si O O O O O O Si O Si O O O Si Si Si Si O O Si Si Si O O O Si O O O O O O Si Si Si O O O O O O Hf O O O Hf O Hf O O Hf Hf O Hf O O O O Hf O Hf Hf O O O O O O O O O O O O O O O O Hf O O Hf Hf O Hf O O O O Hf Hf Hf O Hf Hf Hf Hf O O O O O O Hf O O O O Hf Hf O O Hf O Ta O O Ta O O Ta O O O B O O Ta O O O B O O O O Ta Ta O", "tags": "01000011111001110101001001000010001001101101101111101111101100010011000011211122222122212221112211222121211111121222211212121221121122211211212111111111111111111111111111", "positions_angstrom": [[1.488, 1.186, 7.139], [3.734, 1.258, 10.343], [5.208, 3.607, 6.483], [2.001, 6.512, 8.704], [0.108, 1.765, 7.834], [2.524, 10.424, 6.913], [0.294, 3.591, 11.301], [7.915, 0.978, 11.775], [3.537, 3.2, 12.013], [3.771, 0.595, 12.918], [7.05, 2.242, 12.279], [10.142, 4.735, 8.133], [2.964, 9.984, 8.432], [7.466, 8.435, 10.783], [5.223, 9.467, 9.947], [7.846, 10.198, 12.741], [0.076, 7.246, 5.34], [4.176, 6.887, 16.384], [6.92, 10.474, 6.352], [5.531, 9.447, 13.927], [5.449, 0.636, 6.686], [6.545, 5.991, 6.625], [4.244, 4.643, 11.773], [3.738, 6.014, 6.348], [5.057, 3.62, 8.1], [6.675, 3.814, 10.097], [7.717, 6.801, 5.869], [5.443, 2.107, 6.006], [2.614, 6.814, 5.516], [1.752, 9.341, 5.981], [2.346, 7.128, 10.181], [5.653, 4.68, 9.163], [9.348, 0.839, 7.324], [1.266, 7.563, 7.708], [9.476, 8.229, 12.569], [9.539, 5.99, 7.313], [3.376, 6.123, 7.933], [3.621, 8.546, 12.174], [9.638, 4.66, 10.958], [9.103, 8.836, 6.454], [4.013, 9.552, 13.404], [0.319, 1.695, 9.431], [10.342, 3.314, 7.353], [9.468, 1.374, 11.656], [6.958, 3.735, 11.683], [9.23, 7.217, 6.269], [3.175, 1.629, 11.826], [7.946, 8.63, 12.302], [4.487, 5.077, 10.212], [9.189, 4.474, 9.419], [0.295, 1.996, 11.02], [4.172, 0.146, 9.311], [2.721, 7.251, 11.774], [8.372, 4.465, 11.964], [10.203, 6.137, 11.203], [1.402, 7.419, 12.693], [10.393, 6.927, 12.598], [7.96, 9.428, 8.549], [1.579, 1.402, 11.78], [7.287, 0.574, 10.354], [6.523, 4.466, 6.057], [3.907, 4.44, 5.92], [3.986, 0.092, 6.166], [6.881, 9.598, 9.798], [1.427, 7.761, 6.091], [8.323, 10.082, 7.122], [5.745, 4.514, 12.429], [3.396, 5.88, 12.328], [5.176, 6.732, 6.158], [1.083, 5.178, 8.744], [6.45, 5.825, 8.276], [5.37, 0.556, 8.305], [7.503, 1.512, 20.458], [5.538, 8.195, 20.722], [7.438, 4.27, 22.838], [0.817, 0.805, 18.97], [5.533, 9.624, 19.298], [9.287, 5.608, 20.988], [7.438, 8.051, 24.217], [0.443, 6.804, 22.636], [3.938, 4.276, 22.848], [5.689, 5.387, 23.121], [3.936, 8.054, 24.223], [9.074, 8.156, 20.77], [5.688, 0.142, 23.13], [0.438, 4.275, 22.847], [9.188, 1.505, 24.61], [5.716, 2.892, 20.413], [2.187, 1.51, 24.617], [3.938, 2.806, 24.241], [5.688, 1.507, 24.608], [0.306, 7.253, 20.626], [7.392, 7.209, 20.485], [4.01, 5.59, 19.011], [2.188, 9.202, 24.654], [2.188, 3.954, 24.66], [9.27, 6.36, 16.592], [4.573, 4.83, 14.719], [9.184, 3.95, 24.659], [0.441, 9.529, 22.837], [3.93, 1.557, 22.654], [3.686, 8.453, 18.776], [2.187, 6.76, 24.601], [5.719, 0.383, 21.008], [7.437, 1.552, 22.652], [0.362, 3.464, 18.989], [2.235, 0.474, 21.061], [5.651, 5.681, 20.982], [7.456, 5.688, 19.098], [5.796, 4.531, 19.268], [5.531, 4.354, 17.223], [3.926, 6.805, 22.637], [7.585, 9.597, 17.084], [0.44, 8.052, 24.222], [5.69, 9.198, 24.649], [2.188, 0.148, 23.135], [7.438, 9.525, 22.831], [2.168, 8.278, 20.814], [6.332, 3.2, 14.909], [3.936, 9.529, 22.838], [2.109, 9.856, 19.371], [0.438, 2.805, 24.242], [3.871, 1.924, 20.635], [9.189, 6.755, 24.589], [0.347, 1.877, 20.509], [9.188, 5.386, 23.121], [2.188, 5.392, 23.126], [3.815, 7.054, 20.503], [0.152, 6.109, 18.848], [5.691, 3.952, 24.66], [2.692, 10.46, 17.102], [2.104, 5.725, 20.858], [5.686, 6.758, 24.588], [0.44, 1.557, 22.655], [7.438, 2.803, 24.238], [0.518, 8.596, 19.0], [9.198, 0.53, 20.999], [9.187, 9.195, 24.647], [8.978, 2.976, 20.593], [9.149, 4.489, 19.311], [9.19, 0.142, 23.13], [3.53, 3.003, 18.702], [7.436, 6.799, 22.634], [2.071, 4.491, 19.212], [5.437, 1.652, 16.981], [8.715, 5.395, 15.146], [7.898, 0.987, 16.255], [1.714, 7.901, 16.659], [0.096, 7.626, 17.434], [7.006, 7.751, 13.266], [3.947, 0.559, 19.145], [3.886, 4.99, 16.505], [8.749, 3.72, 15.86], [3.238, 9.163, 14.777], [9.975, 5.923, 13.825], [6.524, 8.569, 14.279], [9.47, 9.002, 16.927], [3.207, 2.962, 16.083], [7.101, 2.585, 16.571], [7.115, 0.396, 18.808], [2.171, 3.029, 20.771], [7.106, 8.364, 18.705], [5.895, 4.48, 14.669], [6.897, 5.48, 14.735], [5.291, 9.487, 17.089], [7.148, 8.557, 15.456], [7.595, 3.204, 18.381], [3.63, 1.666, 17.285], [3.626, 8.698, 16.593], [2.159, 5.038, 17.224]]}, "structure_after_r2SCAN": {"cell_angstrom": [10.5, 10.5, 30.0], "elements": "O O Si Si Si Si O Si O O O Si O O O O O O O O Si Si Si Si O O O O O O O Si O O O O O O Si O Si O O O Si Si Si Si O O Si Si Si O O O Si O O O O O O Si Si Si O O O O O O Hf O O O Hf O Hf O O Hf Hf O Hf O O O O Hf O Hf Hf O O O O O O O O O O O O O O O O Hf O O Hf Hf O Hf O O O O Hf Hf Hf O Hf Hf Hf Hf O O O O O O Hf O O O O Hf Hf O O Hf O Ta O O Ta O O Ta O O O B O O Ta O O O B O O O O Ta Ta O", "tags": "01000011111001110101001001000010001001101101101111101111101100010011000011211122222122212221112211222121211111121222211212121221121122211211212111111111111111111111111111", "positions_angstrom": [[1.488, 1.186, 7.139], [3.7, 1.332, 10.251], [5.208, 3.607, 6.483], [2.001, 6.512, 8.704], [0.108, 1.765, 7.834], [2.524, 10.424, 6.913], [0.272, 3.735, 11.259], [7.893, 1.131, 11.813], [3.498, 3.348, 11.907], [3.823, 0.769, 12.799], [6.953, 2.334, 12.323], [10.142, 4.735, 8.133], [2.964, 9.984, 8.432], [7.434, 8.591, 11.013], [5.242, 9.522, 10.002], [7.848, 10.428, 12.878], [0.076, 7.246, 5.34], [3.39, 7.691, 16.602], [6.92, 10.474, 6.352], [5.318, 9.202, 13.515], [5.449, 0.636, 6.686], [6.545, 5.991, 6.625], [4.225, 4.787, 11.697], [3.738, 6.014, 6.348], [5.057, 3.62, 8.1], [6.629, 3.811, 10.118], [7.717, 6.801, 5.869], [5.443, 2.107, 6.006], [2.614, 6.814, 5.516], [1.752, 9.341, 5.981], [2.226, 7.168, 10.182], [5.653, 4.68, 9.163], [9.348, 0.839, 7.324], [1.266, 7.563, 7.708], [9.592, 8.486, 12.515], [9.539, 5.99, 7.313], [3.376, 6.123, 7.933], [3.162, 8.777, 12.162], [9.56, 4.754, 10.936], [9.103, 8.836, 6.454], [3.805, 9.728, 13.331], [0.274, 1.743, 9.437], [10.342, 3.314, 7.353], [9.432, 1.563, 11.682], [6.882, 3.818, 11.713], [9.23, 7.217, 6.269], [3.166, 1.772, 11.725], [8.037, 8.872, 12.489], [4.466, 5.154, 10.133], [9.148, 4.508, 9.393], [0.267, 2.133, 11.009], [4.172, 0.146, 9.311], [2.561, 7.32, 11.783], [8.314, 4.505, 11.939], [9.99, 6.274, 11.186], [1.296, 7.169, 12.776], [10.225, 7.013, 12.61], [7.96, 9.428, 8.549], [1.569, 1.542, 11.739], [7.333, 0.639, 10.384], [6.523, 4.466, 6.057], [3.907, 4.44, 5.92], [3.986, 0.092, 6.166], [6.915, 9.651, 9.867], [1.427, 7.761, 6.091], [8.323, 10.082, 7.122], [5.692, 4.664, 12.402], [3.484, 6.086, 12.229], [5.176, 6.732, 6.158], [1.083, 5.178, 8.744], [6.45, 5.825, 8.276], [5.37, 0.556, 8.305], [6.617, 2.388, 20.62], [4.674, 9.105, 20.876], [6.533, 5.22, 22.991], [-0.079, 1.601, 19.114], [4.685, 10.522, 19.448], [8.373, 6.531, 21.115], [6.534, 9.001, 24.37], [-0.462, 7.754, 22.788], [3.033, 5.226, 23.0], [4.784, 6.336, 23.274], [3.032, 9.004, 24.376], [8.23, 9.067, 20.85], [4.784, 1.092, 23.282], [-0.466, 5.225, 23.0], [8.283, 2.455, 24.762], [4.814, 3.783, 20.468], [1.282, 2.46, 24.77], [3.033, 3.756, 24.394], [4.784, 2.457, 24.76], [-0.561, 8.129, 20.743], [6.549, 8.077, 20.642], [3.072, 6.45, 19.327], [1.284, 10.152, 24.807], [1.283, 4.904, 24.813], [8.734, 7.054, 16.462], [3.853, 5.648, 14.784], [8.28, 4.9, 24.812], [-0.464, 10.479, 22.99], [3.026, 2.506, 22.807], [2.855, 9.331, 18.895], [1.282, 7.709, 24.753], [4.813, 1.302, 21.144], [6.532, 2.502, 22.805], [-0.528, 4.3, 19.153], [1.345, 1.4, 21.198], [4.804, 6.603, 21.148], [6.566, 6.55, 19.229], [4.873, 5.469, 19.432], [4.54, 5.282, 17.413], [3.021, 7.755, 22.79], [6.749, 10.285, 17.23], [-0.465, 9.002, 24.375], [4.786, 10.148, 24.802], [1.284, 1.098, 23.288], [6.534, 10.475, 22.984], [1.3, 9.222, 21.005], [5.491, 3.937, 15.123], [3.032, 10.479, 22.99], [1.262, 10.715, 19.533], [-0.467, 3.755, 24.394], [2.953, 2.824, 20.756], [8.285, 7.705, 24.742], [-0.535, 2.745, 20.633], [8.283, 6.336, 23.274], [1.283, 6.342, 23.279], [2.935, 7.983, 20.681], [-0.712, 6.907, 18.955], [4.786, 4.902, 24.813], [2.015, 11.324, 17.032], [1.151, 6.658, 21.013], [4.782, 7.708, 24.74], [-0.465, 2.507, 22.807], [6.533, 3.753, 24.39], [-0.152, 9.313, 19.038], [8.313, 1.438, 21.158], [8.282, 10.145, 24.8], [8.056, 3.872, 20.73], [8.268, 5.352, 19.44], [8.285, 1.092, 23.283], [2.55, 3.829, 18.812], [6.532, 7.748, 22.786], [1.163, 5.394, 19.352], [4.655, 2.552, 17.208], [8.064, 6.1, 15.061], [7.097, 1.648, 16.372], [0.966, 8.835, 16.619], [-0.596, 8.364, 17.459], [7.368, 8.06, 13.744], [3.055, 1.42, 19.259], [3.016, 5.8, 16.514], [7.946, 4.454, 15.847], [3.054, 9.709, 14.762], [9.524, 6.18, 13.808], [6.288, 8.786, 14.38], [8.649, 9.645, 17.081], [2.408, 3.819, 16.148], [6.391, 3.296, 16.692], [6.302, 1.235, 18.975], [1.286, 3.954, 20.924], [6.245, 9.2, 18.881], [5.157, 5.243, 14.872], [6.172, 6.185, 14.82], [4.56, 10.324, 17.224], [6.381, 9.083, 15.67], [6.829, 4.07, 18.398], [2.826, 2.54, 17.386], [2.9, 9.516, 16.667], [1.318, 5.953, 17.34]]}, "run_times": ["melt and quench of 2 cells with the learned potential PET-MAD, 64 runs (170 atoms): 2,229 to 7,857 s each on 4 vCPUs (AMD EPYC, Intel Xeon).", "r²SCAN relaxation, 128 runs (170 atoms): 117 to 1,176 s each on 16 vCPUs (AMD EPYC, Intel Xeon).", "HSE06 single point, 4 runs (170 atoms): 427 to 1,407 s each on 16 vCPUs (AMD EPYC, Intel Xeon)."]}